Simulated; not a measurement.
{"material": "amorphous La₇₁Ti₁₅Y₁₄ oxide", "nominal_atomic_percent": {"La": 27.57, "O": 61.17, "Ti": 5.83, "Y": 5.44}, "how_its_cells_were_made": "The learned potential PET-MAD-S 1.6 cooled 6 melts of about 99 atoms (starting temperature 3500 to 4200 K) at 77 to 93 K/ps, with its pressure corrected to DFT's, to 45% of their starting temperature, and then to 300 K in a few ps. VASP, in r²SCAN+rVV10 without spin, then relaxed each glass's atoms and volume at 0 K. Springs kept the hot anions from pairing. So fast a quench leaves more disorder than a real glass has, and the composition may really crystallise or unmix.", "cell": "Number 3 of 6. One cell's values scatter about the glass's.", "atoms_in_the_cell": {"La": 27, "O": 60, "Ti": 6, "Y": 5}, "structure": {"method": "A learned potential's quench, last relaxed in r²SCAN+rVV10 by our DFT code.", "cubic_cell_side_angstrom": 11.597, "positions_angstrom": {"La": [[10.61, 0.46, 8.59], [2.14, 7.88, 1.86], [10.44, 2.64, 5.52], [10.45, 8.36, 7.93], [2.16, 1.82, 5.25], [5.91, 6.92, 8.68], [4.29, 7.67, 4.43], [7.08, 9.68, 2.28], [4.34, 3.13, 2.66], [0.8, 4.28, 1.89], [5.44, 10.29, 6.75], [4.66, 2.81, 8.05], [8.94, 11.04, 5.46], [0.2, 9.96, 11.14], [10.47, 0.48, 2.38], [11.38, 5.97, 5.06], [2.49, 7.8, 7.95], [6.58, 0.89, 11.56], [3.71, 11.0, 2.33], [7.72, 7.66, 5.26], [6.44, 4.29, 5.37], [8.89, 5.07, 7.8], [0.61, 3.71, 8.72], [2.28, 1.47, 11.26], [3.43, 5.0, 10.77], [5.78, 6.52, 1.45], [8.81, 4.12, 2.59]], "O": [[7.21, 3.33, 7.39], [4.48, 7.92, 6.72], [6.71, 0.18, 4.66], [8.29, 7.76, 9.26], [1.5, 6.12, 0.33], [0.35, 3.43, 11.15], [6.22, 0.74, 7.76], [7.51, 5.27, 9.84], [6.69, 3.11, 3.31], [7.74, 9.63, 6.94], [7.82, 5.31, 0.8], [8.88, 4.44, 4.97], [3.5, 0.78, 7.22], [0.74, 8.22, 9.56], [4.88, 8.8, 1.79], [0.86, 7.65, 6.39], [4.24, 0.23, 11.47], [2.87, 2.85, 9.58], [8.24, 0.52, 9.62], [11.13, 9.97, 1.74], [7.0, 6.09, 6.79], [6.68, 10.19, 11.4], [0.73, 3.66, 4.3], [0.44, 7.87, 3.59], [8.94, 1.63, 3.92], [11.0, 4.5, 6.94], [5.49, 4.2, 0.41], [9.02, 1.27, 7.05], [0.57, 1.9, 7.08], [6.45, 2.61, 9.84], [3.26, 9.9, 9.04], [8.04, 0.23, 1.95], [1.23, 0.14, 9.45], [10.05, 10.01, 9.57], [4.47, 5.06, 8.61], [2.79, 3.37, 0.94], [10.07, 2.75, 9.43], [3.59, 6.12, 2.5], [8.99, 9.21, 3.81], [4.17, 3.2, 5.25], [5.54, 1.01, 2.23], [8.13, 7.92, 1.29], [10.54, 5.84, 9.72], [1.68, 5.81, 9.26], [4.65, 7.19, 10.89], [2.73, 9.46, 3.83], [10.98, 0.82, 11.43], [1.99, 10.13, 6.76], [2.76, 1.38, 3.02], [10.6, 2.83, 1.71], [5.94, 9.16, 4.56], [6.27, 6.27, 3.85], [8.4, 2.82, 0.18], [10.72, 10.23, 6.69], [5.75, 9.3, 8.95], [10.88, 7.65, 0.15], [10.52, 5.76, 2.68], [2.44, 9.79, 0.56], [9.66, 6.93, 6.3], [11.56, 0.18, 4.42]], "Ti": [[0.43, 6.63, 10.45], [2.43, 11.2, 8.12], [7.1, 4.02, 11.09], [7.14, 1.24, 3.32], [10.34, 2.52, 11.29], [7.59, 1.68, 8.3]], "Y": [[10.22, 8.05, 2.3], [8.89, 6.76, 11.08], [4.54, 9.53, 10.9], [0.75, 9.64, 5.01], [7.77, 9.91, 9.43]]}}, "density": {"method": "The volume that VASP's r²SCAN+rVV10 gave after the learned potential's quench.", "known_error": "It was 4% from the measured density (root mean square) in 45 oxide glasses and dense films.", "g_per_cm3": 5.79}, "thermal_conductivity": {"method": "Calculated by the harmonic theory of Allen and Feldman, in r²SCAN+rVV10 without spin, by our plane-wave PAW DFT code. That relaxed the cell's atoms again at its volume, to 0.003 eV/Å, and found its force constants by perturbation theory, at 500 eV and Γ. They were interpolated to 4×4×4 wavevectors, with the long-ranged forces of the Born charges. A mode's diffusivity sums its couplings to the others by the heat flux, and we gave that sum's delta function a Gaussian's standard deviation of 0.87 meV, which is four spacings of the lower half of the modes. The modes have Bose–Einstein statistics, and the structure is frozen at every temperature. Anharmonicity, the long free paths of sound waves, any electrons' heat and a film's interfaces are left out.", "known_error": "It usually reads low, and it failed its check on films. For about 55 bulk oxide glasses at room temperature, it gave a median 0.8 of the measured value, and 0.65 to 1.1 for eight in ten. About a quarter of those were measured as diffusivities, which we multiplied by our own heat capacities. For 19 oxide and nitride films the median was 0.8 too, but that range was 0.5 to 1.6, and it predicted the changes between one laboratory's films no better than assuming none. In–Zn and In–Ga–Zn oxides read 0.45 to 0.75, and no oxide of Hf or Zr could be checked. Other temperatures are nearly unchecked, and the cold values can be much lower still, as Si₃N₄'s was at 100 K.", "cautions": ["Some of these results are doubtful; see the notes after them."], "at_300_k_w_per_m_k": 0.766, "along_x_y_and_z_at_300_k_w_per_m_k": [0.756, 0.773, 0.767], "by_temperature_w_per_m_k": {"100 K": 0.438, "150 K": 0.577, "200 K": 0.668, "250 K": 0.727, "300 K": 0.766, "400 K": 0.812, "500 K": 0.836, "600 K": 0.85}, "notes_on_the_results": {"cautions": ["In this cell, the Bragg reflections are near or over our limit for a glass, so there may be some crystalline order."]}}, "dielectric_response": {"method": "Perturbation theory in r²SCAN+rVV10 by our DFT code, on a shifted 2×2×2 mesh, with the ions' part from the harmonic modes at Γ. One soft mode can dominate that part in a cell.", "known_error": "These weren't themselves checked against measurements. In 356 oxide cells both constants were a median 2% above those of a method in VASP, whose static constant erred by about 25% against measured oxides. That one was 1.6 to 1.8 times too high for five of nine films with much La or Zr, and only 0.4 to 0.6 of the four highest measured constants, those of Nb₂O₅, SrTa₂O₆, LaLuO₃ and a bismuth borate.", "electronic_dielectric_constant": 4.31, "static_dielectric_constant": 25.0, "mean_born_charges_e": {"La": 4.1, "O": -2.58, "Ti": 4.22, "Y": 3.78}}, "run_times": ["r²SCAN+rVV10 relaxation, perturbation theory with a field and Allen–Feldman sums in our DFT code (98 atoms): 681 s on 16 vCPUs (AMD EPYC)."]}